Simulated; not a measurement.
{"formula": "Au3Si", "space_group": "Pmmn", "property": "relaxed structure and formation energy", "method": {"name": "r²SCAN", "program": "our DFT code", "known_error": "On alloys and other crystals with few anions or none in our tests, it missed measured formation enthalpies by 0.05 eV per atom and volumes by 1.5% on average. Its competing phases and elements may have used any of our builds. Put on one zero, their energies agreed within 0.13 meV per atom in nine of ten, but about one magnetic run in fifty ended in another state."}, "notes": ["DFT took every step of the relaxation. No distortion of lower symmetry was looked for, except any that an order of spins or orbitals brings, so the crystal may be unstable against one.", "The values with spin–orbit coupling rest on a further run, with no atom moved. All the others leave it out. In our tests on six compounds, our DFT code and VASP differed by 0.01 eV per atom on average in the coupling's effect on the formation energy.", "The hull is built from a list of measured and predicted phases of these elements, in the same method. Most of those were relaxed by a learned potential and then loosely by DFT, which in a few left the potential's cell as it was.", "In our tests the cohesive energies of 22 transition metals missed by 0.4 eV per atom on average, and a compound carries its elements' errors in proportion.", "The states at the Fermi level are averaged over about 0.1 eV.", "A label such as Au1 counts that element's sites, in the structure's order.", "The formation energy is relative to fcc Au and diamond Si."], "caution": "Some of these results are doubtful; see the notes after them.", "values": {"formation_energy_eV_per_atom": 0.044, "energy_above_hull_meV_per_atom": 62, "cohesive_energy_eV_per_atom": 3.69, "band_gap_eV": 0.0, "states_at_fermi_level_per_eV_per_atom": 0.26, "unenhanced_sommerfeld_coefficient_mJ_per_K2_per_mol_of_atoms": 0.61, "density_g_per_cm3": 14.57, "volume_Å3_per_atom": 17.64, "magnetic_order": "none", "formation_energy_with_spin_orbit_eV_per_atom": 0.029, "band_gap_with_spin_orbit_eV": 0.0, "states_at_fermi_level_with_spin_orbit_per_eV_per_atom": 0.27, "dimensions_of_bonding": 3, "is_polar": false, "nearest_neighbours_Å": {"Au–Si": 2.51}, "neighbours": {"Au1": "2 Si at 2.51 Å (85° apart) and 6 Au (2 at 2.81 and 4 at 2.86 Å)", "Au2": "3 Si (1 at 2.56 and 2 at 2.75 Å) and 6 Au at 2.81 to 2.88 Å", "Si": "8 Au (2 at 2.51, 2 at 2.56 and 4 at 2.75 Å)"}, "shortest_distances_of_other_pairs_Å": {"Si–Si": 3.39}, "lowest_mixture_of_other_formulas": [{"formula": "Au4Si", "space_group": "I-42m", "share_of_atoms": 0.938, "formation_energy_eV_per_atom": -0.019, "structure_is_from": "OQMD"}, {"formula": "Si", "share_of_atoms": 0.062}], "energy_above_that_mixture_meV_per_atom": 62}, "structure": {"origin_choice": 2, "cell": {"a": 3.388, "b": 7.177, "c": 5.803}, "sites": [["Au", "2a", 0.25, 0.25, -0.0032], ["Au", "4e", 0.25, -0.0524, 0.6904], ["Si", "2b", 0.25, 0.75, 0.3229]], "relaxed_in": "r²SCAN", "before_relaxation": {"source": "a guess, made by putting other elements into a known structure and scaling its cell", "space_group": "Pmmn", "origin_choice": 2, "cell": {"a": 4.698, "b": 5.865, "c": 5.095}, "sites": [["Au", "2a", 0.25, 0.25, 0.1723], ["Au", "4e", 0.25, 0, 0.6631], ["Si", "2b", 0.25, 0.75, 0.1687]]}}, "notes_on_the_results": {"notes": ["The crystal's relaxation moved far from the starting structure.", "Started from a learned potential's guess instead, DFT relaxes the crystal into another form, which isn't clearly lower.", "Another structure of this formula, one from Alexandria in space group Pnma, lies 27 meV per atom below the crystal. That structure has a formation energy of 0.017 eV per atom and 17.8 Å³ per atom, and is listed with 16 atoms in its primitive cell. On its own mesh of k-points, that structure's gap is zero in r²SCAN.", "No lower state came from starting with parallel spins."]}, "run_times": {"relaxation_and_ground_state": ["The learned potential PET-MAD, first guess at the structure, which DFT may not use (8 atoms): 17 s on 4 vCPUs (AMD EPYC).", "Our DFT code, r²SCAN single point, 10 runs (8 atoms): from 9 s (60 k-points, spin-polarised) to 19 s (600 k-points) on 4 vCPUs (AMD EPYC), summing to 2.1 min.", "Our DFT code, r²SCAN relaxation, 4 runs (8 atoms): from 9 s (270 k-points, 6 steps) to 19 s (256 k-points, 16 steps) on 16 vCPUs, summing to 57 s.", "Our DFT code, r²SCAN relaxation (8 atoms, 120 k-points, 5 steps): 12 s on 4 vCPUs (AMD EPYC).", "Our DFT code, r²SCAN single point with band energies (8 atoms, 320 k-points, bands at 286 k-points): 8 s on 16 vCPUs (AMD EPYC).", "Our DFT code, r²SCAN single point with density of states (8 atoms, 180 k-points, 1,440-point k-mesh for the density of states): 14 s on 16 vCPUs (AMD EPYC).", "Our DFT code, r²SCAN+SOC single point with density of states (8 atoms, 180 k-points, 1,440-point k-mesh for the density of states): 29 s on 16 vCPUs (AMD EPYC).", "Together these used 39 vCPU-minutes."]}}